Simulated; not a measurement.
{"formula": "Cu2Fe5(PO4)6", "space_group": "P-1", "property": "band gap and magnetic moments under pressure", "method": {"name": "r²SCAN+U (U = 2.5 eV on Fe), from cells of slightly less and more volume with the shape and atoms relaxed, at 0 K", "program": "dft", "known_error": "In our tests of r²SCAN on nine mostly stiff crystals without moments, the gap's dE/d ln V was on average 1.0 eV from the measured one and its dE/dP 7 meV per GPa, though a soft crystal's error per GPa can be many times that, and those tests say nothing of a magnet's slopes."}, "notes": ["The remaining notes are on the crystal's structure and ground state.", "r²SCAN+U can choose the wrong magnetic order, or give one to a crystal that really has none."], "caution": "Some of these results are doubtful; see the notes after them.", "structure": {"cell": {"a": 6.272, "b": 7.966, "c": 9.339, "alpha": 105.63, "beta": 107.71, "gamma": 100.96}, "sites": [["Cu", "2i", 0.2561, 0.8056, 0.2671], ["Fe", "1a", 0, 0, 0], ["Fe", "2i", 0.0488, 0.7219, 0.5253], ["Fe", "2i", 0.3851, 0.4522, 0.1182], ["P", "2i", 0.0936, 0.5926, 0.8315], ["P", "2i", 0.2357, 0.1472, 0.7729], ["P", "2i", 0.4004, 0.2284, 0.3727], ["O", "2i", 0.0215, 0.1926, 0.669], ["O", "2i", 0.0679, 0.5501, 0.654], ["O", "2i", 0.1138, 0.7862, 0.9178], ["O", "2i", 0.1229, 0.5357, 0.1629], ["O", "2i", 0.2081, 0.9471, 0.7076], ["O", "2i", 0.2358, 0.1998, 0.946], ["O", "2i", 0.2482, 0.274, 0.4677], ["O", "2i", 0.2798, 0.0371, 0.2393], ["O", "2i", 0.3104, 0.5363, 0.9144], ["O", "2i", 0.3625, 0.759, 0.5062], ["O", "2i", 0.4394, 0.3637, 0.2871], ["O", "2i", 0.4663, 0.2603, 0.7731]], "relaxed_in": "r²SCAN+U (U = 2.5 eV on Fe)", "starting_structure": "a calculated one from the Materials Project"}, "values": {"gap_slope_with_pressure_meV_per_GPa": null, "gap_slope_with_log_volume_eV": null, "least_direct_gap_slope_with_log_volume_eV": null, "log_moment_slope_with_log_volume": 0.05, "hydrostatic_bulk_modulus_GPa": 116}, "ground_state": {"method": "r²SCAN+U", "program": "dft", "energy_above_hull_meV_per_atom": 0, "band_gap_eV": 0.57, "magnetic_order": "antiferromagnetic"}, "notes_on_the_results": {"notes": ["With 2% less and more volume (steps of 0.02 in ln V), and the shape and atoms relaxed, in the same magnetic order, the pressure changes by +2.41 and −2.22 GPa, which is a bulk modulus of 116 GPa. Each 1% of volume changes a by 0.19%, b by 0.32% and c by 0.40%, and the angles too.", "The r²SCAN+U gap changes by −46 meV when squeezed and by +60 meV when stretched. Those make no single slope. The squeezed side alone gives a dE/d ln V of 2.29 eV and the stretched side 2.98, and neither counts as a result.", "The least direct gap changes by −43 meV when squeezed and by +56 meV when stretched. Those make no single slope. The squeezed side alone gives a dE/d ln V of 2.14 eV and the stretched side 2.79, and neither counts as a result.", "The integral of the spin density's size, which is 0.67 μB per atom, changes by −0.09% when squeezed and by +0.10% when stretched, so d ln m/d ln V is 0.05.", "The remaining notes are on the crystal's structure and ground state.", "The crystal has moments on Cu, which has no U, and in our tests on such compounds the gap in r²SCAN+U was typically a third of HSE06's."]}, "run_times": {"this_property": ["r²SCAN+U relaxation in a fixed cell, 9 runs (74 atoms, 60 k-points, spin-polarised): from 4.5 min (4 steps) to 8.5 min (6 steps) on 16 vCPUs (AMD EPYC), summing to 61 min.", "r²SCAN+U single point with band energies, 3 runs (74 atoms, 60 k-points, bands at 54 k-points, spin-polarised): 2.6 to 3.9 min each on 16 vCPUs (AMD EPYC), summing to 10 min.", "Together these used 19 vCPU-hours."]}}